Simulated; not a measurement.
{"formula": "CuCd(SeO3)2", "space_group": "P2_1/c", "property": "relaxed structure and ground state", "method": {"name": "r²SCAN0", "program": "dft", "in_general": "The crystal is relaxed with density functional theory in a plane-wave PAW code, using r²SCAN0, a hybrid of r²SCAN with a quarter of exact exchange, with spin. DFT starts from a learned potential's guess (PET-MAD or PET-OMat) where that lies near the starting structure, and from the starting structure too where the guess goes far. A few collinear magnetic orders are tried wherever a moment survives, and the relaxation keeps the starting symmetry unless such an order lowers it. All this is at 0 K, for perfectly ordered crystals, without zero-point energy, spin–orbit coupling, a Hubbard U or long-range dispersion forces. Here r²SCAN relaxes each crystal first and searches its magnetic orders. r²SCAN0 then relaxes it again on a coarser k-mesh, and its energy is corrected to the usual mesh by the change that r²SCAN shows between the two. In HSE06, where we tested it, that leaves an error of about 2 meV per atom in an insulator, and up to 20 in a metal. Where both functionals give a crystal no moments and a gap of over 0.15 eV, and r²SCAN shows that the coarser mesh displaces its structure, that is corrected in the same way."}, "structure": {"cell": {"a": 7.459, "b": 10.405, "c": 7.282, "beta": 94.16}, "sites": [["Cu", "4e", 0.1826, 0.0814, 0.4741], ["Cd", "4e", 0.2411, 0.0447, 0.0138], ["Se", "4e", 0.0662, 0.7206, 0.7486], ["Se", "4e", 0.4458, 0.6047, 0.1972], ["O", "4e", 0.0414, 0.6228, 0.9291], ["O", "4e", 0.0425, 0.6137, 0.5744], ["O", "4e", 0.137, 0.2067, 0.273], ["O", "4e", 0.2875, 0.0122, 0.709], ["O", "4e", 0.3683, 0.0133, 0.3309], ["O", "4e", 0.483, 0.6326, 0.4224]], "relaxed_in": "r²SCAN0", "starting_structure": "a measured one from the Crystallography Open Database", "before_relaxation": {"space_group": "P2_1/c", "cell": {"a": 7.515, "b": 10.394, "c": 7.257, "beta": 94.4}, "sites": [["Cu", "4e", 0.1835, 0.0819, 0.4769], ["Cd", "4e", 0.2396, 0.0497, 0.0134], ["Se", "4e", 0.0676, 0.7201, 0.7462], ["Se", "4e", 0.4468, 0.6071, 0.1975], ["O", "4e", 0.0433, 0.6198, 0.9278], ["O", "4e", 0.0477, 0.6139, 0.5687], ["O", "4e", 0.139, 0.2109, 0.2787], ["O", "4e", 0.2882, 0.011, 0.7123], ["O", "4e", 0.3685, 0.0144, 0.3305], ["O", "4e", 0.4866, 0.6382, 0.424]]}}, "values": {"volume_Å3_per_atom": 14.09, "density_g_per_cm3": 5.07, "formation_energy_eV_per_atom": -1.002, "band_gap_eV": 5.39, "least_direct_gap_eV": 5.39, "magnetic_order": "antiferromagnetic", "net_spin_moment_μB_per_formula_unit": 0.0, "largest_atomic_spin_moment_μB": 0.79}, "measured": ["Measured at an unlisted temperature: a = 7.515 Å, b = 10.394 Å, c = 7.257 Å and β = 94.40° (Cao et al., Dalton Transactions, 2015; COD 7035127). The relaxed volume is 0.3% smaller. In the measured cell, the relaxed fractional coordinates put every atom within 0.07 Å of its measured place."], "notes_on_the_results": {"notes": ["Relaxed CuCd(SeO₃)₂: space group P2_1/c, 40 atoms in the primitive cell, 14.09 Å³ per atom, 5.07 g/cm³", "Neighbours: Cu has 5 O (4 at 1.91 to 1.97 and 1 at 2.38 Å). Cd has 7 O at 2.27 to 2.70 Å [1 more O at 3.19 Å]. Se1 and Se2 have 3 O at 1.67 to 1.71 Å [SeO₃ trigonal pyramid]. O1 has 1 Se at 1.68 Å and 2 Cu at 1.91 and 2.38 Å. O2 has 1 Se at 1.69 Å and 2 Cd at 2.28 Å. O3 and O5 have 1 Se at 1.69 to 1.71 Å, 1 Cu at 1.93 to 1.97 Å (Se–O–Cu 118 to 119°) and 1 Cd at 2.45 to 2.69 Å. O4 has 1 Se at 1.70 Å, 1 Cu at 1.96 Å (Se–O–Cu 117°) and 1 Cd at 2.30 Å. O6 has 1 Se at 1.67 Å and 2 Cd at 2.27 and 2.70 Å. The shortest Cu–Cu distance is 3.25 Å, Cu–Cd 3.43 Å and Cd–Cd 3.71 Å.", "Formation energy: −1.002 eV per atom, from fcc Cu (space group Fm-3m), hcp Cd (space group P6_3/mmc), trigonal Se (space group P3_121) and O₂ molecules.", "Magnetism: undecided, since r²SCAN0 can't rank its best parallel and opposed orders. The results here are for the one that is antiferromagnetic, with no net moment. Spins are parallel out to 3.25 Å, and opposed in all of the Cu–Cu pairs at 5.02 Å and in none at 5.06 Å. The spins form (100) layers 2.7 to 4.7 Å apart, two up and two down. The moments within atomic spheres, whose radii are about 0.4 of each atom's shortest bond and so grow with it, are Cu ±0.79, O1 ±0.05, O3 ±0.05, O4 ±0.04, O5 ±0.05 μB. r²SCAN searched the magnetic orders from 14 collinear starts, and its best with opposed spins was then relaxed in r²SCAN0, as were parallel spins. In r²SCAN0 it lies 0.4 meV per Cu below them, which is too little to rank them. The order that can't be ranked against this one has a net moment. In r²SCAN itself, the best order with opposed spins lies 1.2 meV per Cu below parallel spins.", "r²SCAN had relaxed the crystal to 14.30 Å³ per atom.", "Band gap (r²SCAN0): 5.39 eV, direct. That is in the zone of the magnetic cell, which is twice as large as the crystal's primitive cell and folds its bands. On this structure r²SCAN's gap is 1.74 eV, and direct."]}, "run_times": {"this_calculation": ["The learned potential PET-MAD, first guess at the structure, which DFT may not use (40 atoms): 17 s on 4 vCPUs (AMD EPYC).", "r²SCAN single point, 21 runs (spin-polarised): from 9 s (40 atoms, 12 k-points, light settings) to 1.7 min (80 atoms, 40 k-points) on 16 vCPUs, summing to 10 min.", "r²SCAN single point, 3 runs: from 17 s (40 atoms, 4 k-points, spin-polarised) to 58 s (40 atoms, 12 k-points, light settings) on 4 vCPUs, summing to 1.7 min.", "r²SCAN relaxation (40 atoms, 24 k-points, spin-polarised, 7 steps): 67 s on 16 vCPUs (Intel Xeon).", "r²SCAN0 single point (80 atoms, 2 k-points, spin-polarised): 78 s on 32 vCPUs (Intel Xeon).", "r²SCAN0 single point (40 atoms, 4 k-points, spin-polarised): 56 s on 16 vCPUs (AMD EPYC).", "PBEsol+U single point, 2 runs (80 atoms, 4 k-points, spin-polarised): 13 to 15 s each on 16 vCPUs (AMD EPYC).", "PBEsol+U single point, 2 runs (40 atoms, 4 k-points, spin-polarised): 21 to 23 s each on 4 vCPUs (AMD EPYC).", "PBEsol+U search for the lowest filling of the orbitals (80 atoms, 4 k-points, spin-polarised, light settings): 45 s on 16 vCPUs (AMD EPYC).", "PBEsol+U search for the lowest filling of the orbitals (40 atoms, 4 k-points, spin-polarised, light settings): 5.2 min on 4 vCPUs (AMD EPYC).", "r²SCAN0 single point (80 atoms, 2 k-points, spin-polarised): 12 min on 32 vCPUs (AMD EPYC).", "r²SCAN0 single point (40 atoms, 4 k-points, spin-polarised): 10 min on 16 vCPUs (Intel Xeon).", "r²SCAN0 relaxation (80 atoms, 2 k-points, spin-polarised, 7 steps): 7.4 min on 32 vCPUs (Intel Xeon).", "r²SCAN0 relaxation (40 atoms, 4 k-points, spin-polarised, 7 steps): 1.9 min on 16 vCPUs (AMD EPYC).", "r²SCAN single point with band energies, 2 runs (80 atoms, 40 k-points, spin-polarised): 2.5 min (bands at 5 k-points) and 3.7 min (bands at 34 k-points) on 16 vCPUs (Intel Xeon).", "r²SCAN0 single point with band energies (80 atoms, 4 k-points, bands at 1 k-point, spin-polarised): 2.4 min on 32 vCPUs (AMD EPYC).", "Together these used 21 vCPU-hours."]}}